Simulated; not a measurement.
{"formula": "Mg2Pb", "space_group": "Fm-3m", "property": "a calculation that gave no result", "of": "the volume at which its energy is least, and the bulk modulus", "method": {"name": "AFQMC on the volume, starting from the crystal as relaxed in r²SCAN", "program": "Our DFT code; VASP 6.6.1", "in_general": "Auxiliary-field quantum Monte Carlo (AFQMC), without a constraint, in a supercell of up to 168 electrons, carried to the infinite crystal by Hartree–Fock and the random-phase approximation (RPA). It takes three volumes, without vibrations. For twelve simple crystals its volumes lay 0.9% above the measurements in Goldzak et al. (2022) on average, and r²SCAN's 1.2%. Its bulk moduli missed by 2% (at most 8%), and r²SCAN's by 3%. Our DFT code does the random walk, with harder atomic datasets than a ground state's, at their own cutoff. VASP gives Hartree–Fock and the RPA. Our own scripts choose the supercells, extrapolate in the basis and the k-mesh, and add the parts."}, "notes": ["Its times may leave out other runs that it had begun."], "structure": {"cell": {"a": 6.828}, "sites": [["Mg", "8c", 0.25, 0.25, 0.25], ["Pb", "4a", 0, 0, 0]], "relaxed_in": "r²SCAN", "starting_structure": "a measured one from the Crystallography Open Database"}, "notes_on_the_results": {"notes": ["Starting from PBEsol's orbitals, Hartree–Fock gives it next to no gap on one k-mesh, and this set-up takes the RPA on its orbitals only from a gap of 2 eV."]}, "run_times": {"this_calculation": ["Our DFT code, PBEsol ground state (3 atoms, 4×4×4 k-mesh): 1 s on 4 vCPUs (Intel Xeon).", "Our DFT code, r²SCAN relaxation in a fixed cell, 3 runs (3 atoms, 8×8×8 k-mesh, 1 step): 5 to 11 s each on 4 vCPUs (Intel Xeon), summing to 22 s."]}}